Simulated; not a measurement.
{"conductor": "TiSi (FeB type)", "space_group": "Pnma (62)", "shape": "a free-standing wire along [100]", "atoms_in_the_bare_cut's_repeat": "Ti18Si18", "nominal_diameter_nm_at_r²SCAN's_lattice": 1.02, "series": ["The wires of TiSi (FeB type) along [100]"], "about": "The ballistic conductance counts the channels that are open along the current, with the atoms at rest. It's the most that this perfect periodic structure could pass, with ideal contacts, and isn't a resistivity: a real line conducts far less once it's longer than a mean free path, and roughness can scatter its surface's states most.", "method": "Plane-wave PAW DFT in VASP, in r²SCAN, PBEsol and RPBE, at 450 eV, with the datasets Si and Ti_pv, about 11 Å of vacuum and no dipole correction. The structure is r²SCAN's, and in PBEsol and RPBE it's scaled evenly to that method's own bulk volume, without being relaxed again. The self-consistent run, which gives the work function, has a Gaussian smearing of 0.06 eV, and k-points that span 60 Å or more. In its fixed potential we took the bands and their slopes at 30 k-points in r²SCAN, on a mesh that is 3 times as fine near the Fermi level. Our own script then continued each level linearly across its cell of that mesh, found the chemical potential at 300 K, and averaged the number of open channels over the electrons' energies. The bulk's values are calculated likewise, along the same direction. The nominal diameter and cross-section are those of a cylinder that holds the conductor's atoms at the bulk's mean volume for an atom. The excess energy is at 0 K, over as much of the bulk crystal as its atoms make. 1 fΩ m² is 10⁻¹⁵ Ω m², and one quantum is 77.5 µS.", "structure_found_by": "Of the round cuts of about this diameter through the crystal, we took the one that breaks the fewest bonds for its girth and keeps near the formula, by a count of bonds and not by DFT. It keeps r²SCAN's bulk lattice along its axis, in the shortest repeat. PBEsol relaxed all its atoms, both as cut and from a shaken start with no symmetry. The shaken one ended no lower, to within 10 meV, so r²SCAN then relaxed the other. Longer repeats and other packings weren't searched, so it needn't be the lowest form, and a real wire might reconstruct or break up. r²SCAN's relaxation has 0.1 eV of smearing, and k-points that span 80 Å or more. With those it also tried a start with parallel moments and one with mixed signs. The cell is 0.043 eV lower with moments, so it was relaxed again with them, and the other methods start from those. Each method's final run also started from larger moments, whose state is taken, with no further relaxation, if it's over 3 meV lower. Another magnetic order may be lower still.", "tests": "Our sums gave free electrons' exact conductance within 1% in one, two and three dimensions, but they can miscount at a node or a small gap, usually upwards, unless the mesh there is very fine. Several metals' bulk conductances are within about 1% of those that a second code, our DFT code, gave by another method, and CoSi's and CuAl2's within 3%. A finer mesh moved most tested bulks' by at most about 1%. In six wires, of Cu, Ru, Mo, NiAl, CoSi and NbAs, a cutoff of 600 eV, 5 Å more vacuum or denser k-points in the self-consistent run moved r²SCAN's conductance by at most 1.3%, its excess energy by 0.2% and its work function by 0.09 eV (2%). Two other settings matter more. ", "lab_check": "The conductance hasn't been checked against measurements. The work functions missed our check, on 24 clean faces of ten elements, in films of 1.5 nm or more, against Derry, Kern and Worth's recommended values (as arXiv:1902.07811 quotes them). On average r²SCAN's were 0.28 eV (5.9%) off, PBEsol's 0.20 eV (4.2%) and RPBE's 0.41 eV (8.7%), mostly too low, where our mark was 5%. Their changes between faces were 38 to 43% off, against a mark of 35%, though about 89% had the right sign.", "doubts": ["Some of these results are doubtful; see the notes after them."], "results": {"r²SCAN": {"ballistic_conductance_along": {"[100]": {"in_quanta_of_2e2_over_h": 1.6, "per_area_of_the_cross_section_per_fOhm_m2": 0.152, "the_bulk's_per_fOhm_m2": 0.239, "over_the_bulk's": 0.637, "quanta_with_the_chemical_potential_shifted_by_eV": {"-0.2": 2.37, "-0.1": 2.14, "+0.1": 1.53, "+0.2": 1.7}, "percent_in_the_up_spin": 34, "conductivity_over_the_bulk's_if_all_states_had_one_lifetime": 0.264}}, "density_of_states_at_the_chemical_potential_per_eV_and_atom_of_the_conductor": 0.358, "the_bulk's_density_of_states": 0.239, "work_function_eV": 3.98, "excess_energy_eV_per_atom": 0.798, "excess_energy_per_nominal_surface_J_m2": 2.21, "moments_in_the_atoms'_spheres_muB": {"least": -0.21, "most": 0.55, "sum": 1.75}}, "PBEsol": {"lengths_scaled_by": 0.9945, "ballistic_conductance_along": {"[100]": {"in_quanta_of_2e2_over_h": 1.62, "per_area_of_the_cross_section_per_fOhm_m2": 0.156, "the_bulk's_per_fOhm_m2": 0.254, "over_the_bulk's": 0.614, "quanta_with_the_chemical_potential_shifted_by_eV": {"-0.2": 3.04, "-0.1": 2.17, "+0.1": 1.75, "+0.2": 2.02}, "conductivity_over_the_bulk's_if_all_states_had_one_lifetime": 0.159}}, "density_of_states_at_the_chemical_potential_per_eV_and_atom_of_the_conductor": 0.709, "the_bulk's_density_of_states": 0.261, "work_function_eV": 3.99, "excess_energy_eV_per_atom": 0.849, "excess_energy_per_nominal_surface_J_m2": 2.38, "moments_in_the_atoms'_spheres_muB": "none"}, "RPBE": {"lengths_scaled_by": 1.0103, "ballistic_conductance_along": {"[100]": {"in_quanta_of_2e2_over_h": 1.6, "per_area_of_the_cross_section_per_fOhm_m2": 0.149, "the_bulk's_per_fOhm_m2": 0.243, "over_the_bulk's": 0.614, "quanta_with_the_chemical_potential_shifted_by_eV": {"-0.2": 2.98, "-0.1": 2.17, "+0.1": 1.72, "+0.2": 2.02}, "percent_in_the_up_spin": 47, "conductivity_over_the_bulk's_if_all_states_had_one_lifetime": 0.202}}, "density_of_states_at_the_chemical_potential_per_eV_and_atom_of_the_conductor": 0.584, "the_bulk's_density_of_states": 0.273, "work_function_eV": 3.84, "excess_energy_eV_per_atom": 0.701, "excess_energy_per_nominal_surface_J_m2": 1.9, "moments_in_the_atoms'_spheres_muB": {"least": 0.0, "most": 0.13, "sum": 0.52}}}, "agreement_on_the_conductance_per_area": {"[100]": {"range_across_methods_as_percent_of_their_mean": 4, "it_is": "below the bulk's in every method"}}, "inside_the_wire": {"about": "In r²SCAN. The shares of the conductance along [100] weigh each state by its projections on the atoms' spheres, which favour d orbitals.", "a_bond_joins_atoms_of_the_ideal_cut_within_A": 3.08, "percent_of_the_bulk's_bonds_lost": 24, "mean_change_in_a_bond's_length_percent": -0.8, "widest_distance_across_between_nuclei_A": 9.2, "percent_of_atoms_that_lost_a_bond": 67, "percent_of_the_conductance_on_those": 74}, "structure_in_r²SCAN": {"repeat_A": [[6.5106, 0.0, 0.0]], "currents'_directions": {"[100]": [1.0, 0.0, 0.0]}, "atoms_A": [["Ti", 1.203, 5.175, 9.589], ["Si", 3.558, 5.175, 8.178], ["Ti", 5.36, 3.388, 8.309], ["Si", 3.024, 3.395, 9.637], ["Si", 0.275, 5.175, 7.158], ["Ti", 4.415, 5.175, 10.834], ["Ti", 5.36, 6.962, 8.309], ["Si", 3.024, 6.955, 9.637], ["Si", 6.276, 3.429, 10.693], ["Ti", 2.085, 3.348, 7.196], ["Si", 6.276, 6.921, 10.693], ["Ti", 2.085, 7.002, 7.196], ["Ti", 4.456, 5.175, 5.754], ["Si", 0.336, 5.175, 12.302], ["Ti", 1.164, 1.718, 9.529], ["Si", 3.536, 1.436, 8.429], ["Ti", 2.153, 3.377, 11.989], ["Si", 6.421, 3.311, 5.683], ["Si", 0.164, 1.469, 7.142], ["Ti", 2.153, 6.973, 11.989], ["Ti", 4.412, 1.817, 10.903], ["Si", 6.421, 7.039, 5.683], ["Ti", 1.164, 8.632, 9.53], ["Si", 3.536, 8.913, 8.429], ["Si", 3.392, 5.175, 13.35], ["Si", 0.164, 8.881, 7.142], ["Ti", 4.412, 8.533, 10.903], ["Ti", 1.345, 5.175, 4.759], ["Si", 2.883, 3.29, 4.766], ["Ti", 4.411, 1.855, 6.053], ["Ti", 5.141, 3.406, 13.023], ["Si", 0.251, 1.531, 12.026], ["Si", 2.883, 7.06, 4.766], ["Ti", 5.141, 6.944, 13.023], ["Ti", 4.411, 8.495, 6.053], ["Si", 0.251, 8.819, 12.026]], "their_moments_muB": [-0.01, 0.0, 0.02, 0.0, 0.0, 0.11, 0.02, 0.0, 0.0, 0.07, 0.0, 0.07, -0.17, -0.01, 0.09, -0.01, -0.25, 0.0, -0.01, -0.25, -0.09, 0.0, 0.09, -0.01, -0.02, -0.01, -0.09, -0.06, -0.02, 0.54, 0.52, 0.0, -0.02, 0.52, 0.54, 0.0]}, "notes_on_the_results": {"doubts": ["It has moments in r²SCAN, unlike the bulk in these runs. r²SCAN tends to overestimate a metal's moments, so they may be too large or spurious.", "The methods differ by over half on the largest moment, which is part of their spread."]}, "run_times": ["r²SCAN relaxation of a bulk crystal, in VASP, 2 runs (8 atoms): 117 to 236 s each on 16 vCPUs (AMD EPYC).", "r²SCAN bands of a bulk crystal, in VASP (8 atoms): 3,842 s on 32 vCPUs (AMD EPYC).", "PBEsol relaxation of a bulk crystal, in VASP, 2 runs (8 atoms): 34 to 178 s each on 16 vCPUs (Intel Xeon).", "PBEsol bands of a bulk crystal, in VASP (8 atoms): 1,099 s on 32 vCPUs (AMD EPYC).", "RPBE relaxation of a bulk crystal, in VASP, 2 runs (8 atoms): 49 to 155 s each on 16 vCPUs (AMD EPYC, Intel Xeon).", "RPBE bands of a bulk crystal, in VASP (8 atoms): 1,544 s on 32 vCPUs (AMD EPYC).", "PBEsol relaxation of a wire, in VASP, 2 runs (36 atoms): 631 to 721 s each on 32 vCPUs (AMD EPYC).", "r²SCAN relaxation of a wire, in VASP, 2 runs (36 atoms): 1,724 to 2,046 s each on 32 vCPUs (AMD EPYC).", "r²SCAN single point of a wire, in VASP, 3 runs (36 atoms): 1,858 to 9,517 s each on 32 vCPUs (AMD EPYC, Intel Xeon).", "r²SCAN bands of a wire, in VASP (36 atoms): 6,072 s on 32 vCPUs (AMD EPYC).", "r²SCAN single point of a bulk crystal, in VASP (8 atoms): 383 s on 16 vCPUs (AMD EPYC).", "PBEsol bands of a wire, in VASP (36 atoms): 4,659 s on 32 vCPUs (Intel Xeon).", "PBEsol single point of a wire, in VASP (36 atoms): 449 s on 32 vCPUs (AMD EPYC).", "PBEsol single point of a bulk crystal, in VASP (8 atoms): 175 s on 16 vCPUs (Intel Xeon).", "RPBE bands of a wire, in VASP (36 atoms): 4,023 s on 32 vCPUs (AMD EPYC).", "RPBE single point of a wire, in VASP (36 atoms): 830 s on 32 vCPUs (AMD EPYC).", "RPBE single point of a bulk crystal, in VASP (8 atoms): 167 s on 16 vCPUs (Intel Xeon)."]}